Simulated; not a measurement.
{"series": "Responses to fields and strains: HfO2 with 2 Y on cation sites and 2 Nb on cation sites, in a cell of 32 formula units, as a (001) film", "what_changes": "the strain", "about": "These values are gathered from the members' own records, and the series may have further members that aren't given here. A pair of members is compared in the methods that have both. The methods disagree on it if two put it in opposite orders, each by more than any stated margin, and it's otherwise too close to tell if one is within that margin. Signs are counted likewise. A percentage is null where the mean size is within the margin. Agreement between methods doesn't show that they're right.", "quantities": [{"quantity": "the polar phase's static permittivity normal to the film", "methods_and_checks": ["DFT, for one domain at 0 K, from structures that the learned potential PET-MAD proposed. Each functional has its own relaxations. Against measurements, the static permittivity of stress-free cells in r²SCAN+rVV10 had errors of −31 to +145% (8 values) in HfO2 and its alloys and −11 to +27% (6 values) in ZrO2 and its alloys."], "members": [{"member": "-2%", "r²SCAN+rVV10": 21.6, "r²SCAN": 22.2, "PBEsol": 22.5, "LDA": 21.3}, {"member": "0%", "r²SCAN+rVV10": 22.6, "r²SCAN": 23.5, "PBEsol": 23.5, "LDA": 22.0}, {"member": "2%", "r²SCAN+rVV10": 25.0, "r²SCAN": 26.8, "PBEsol": 26.0, "LDA": 23.7}], "agreement": {"margin": 0.2, "all methods": {"on_each_member's_sign": {"agree": 3, "disagree": 0}, "on_each_pair's_order": {"agree": 3, "disagree": 0}}, "r²SCAN against r²SCAN+rVV10": {"on_each_member's_sign": {"agree": 3, "disagree": 0}, "on_each_pair's_order": {"agree": 3, "disagree": 0}, "mean_difference": 1.1, "mean_absolute_difference_as_percent_of_the_mean_size": 4.8, "mean_absolute_difference_in_changes_between_members_as_percent_of_their_mean_size": 35.3}, "PBEsol against r²SCAN+rVV10": {"on_each_member's_sign": {"agree": 3, "disagree": 0}, "on_each_pair's_order": {"agree": 3, "disagree": 0}, "mean_difference": 0.933, "mean_absolute_difference_as_percent_of_the_mean_size": 4.0, "mean_absolute_difference_in_changes_between_members_as_percent_of_their_mean_size": 2.9}, "LDA against r²SCAN+rVV10": {"on_each_member's_sign": {"agree": 3, "disagree": 0}, "on_each_pair's_order": {"agree": 3, "disagree": 0}, "mean_difference": -0.733, "mean_absolute_difference_as_percent_of_the_mean_size": 3.2, "mean_absolute_difference_in_changes_between_members_as_percent_of_their_mean_size": 29.4}}}, {"quantity": "the polar phase's e33, in C/m²", "methods_and_checks": ["DFT, for one domain at 0 K, from structures that the learned potential PET-MAD proposed. Each functional has its own relaxations. Signs are for an axis along the polarisation, as counted from the fluorite structure. This quantity wasn't checked against measurements in HfO2 or ZrO2."], "members": [{"member": "-2%", "r²SCAN+rVV10": -0.82, "r²SCAN": -0.65, "PBEsol": -0.75, "LDA": -0.95}, {"member": "0%", "r²SCAN+rVV10": -1.45, "r²SCAN": -1.34, "PBEsol": -1.38, "LDA": -1.51}, {"member": "2%", "r²SCAN+rVV10": -2.18, "r²SCAN": -2.26, "PBEsol": -2.09, "LDA": -2.11}], "agreement": {"margin": 0.015, "all methods": {"on_each_member's_sign": {"agree": 3, "disagree": 0}, "on_each_pair's_order": {"agree": 3, "disagree": 0}}, "r²SCAN against r²SCAN+rVV10": {"on_each_member's_sign": {"agree": 3, "disagree": 0}, "on_each_pair's_order": {"agree": 3, "disagree": 0}, "mean_difference": 0.0667, "mean_absolute_difference_as_percent_of_the_mean_size": 8.1, "mean_absolute_difference_in_changes_between_members_as_percent_of_their_mean_size": 18.4}, "PBEsol against r²SCAN+rVV10": {"on_each_member's_sign": {"agree": 3, "disagree": 0}, "on_each_pair's_order": {"agree": 3, "disagree": 0}, "mean_difference": 0.0767, "mean_absolute_difference_as_percent_of_the_mean_size": 5.2, "mean_absolute_difference_in_changes_between_members_as_percent_of_their_mean_size": 1.5}, "LDA against r²SCAN+rVV10": {"on_each_member's_sign": {"agree": 3, "disagree": 0}, "on_each_pair's_order": {"agree": 3, "disagree": 0}, "mean_difference": -0.04, "mean_absolute_difference_as_percent_of_the_mean_size": 5.8, "mean_absolute_difference_in_changes_between_members_as_percent_of_their_mean_size": 14.7}}}, {"quantity": "the polar phase's d33 with its plane clamped, in pm/V", "methods_and_checks": ["DFT, for one domain at 0 K, from structures that the learned potential PET-MAD proposed. Each functional has its own relaxations. Signs are for an axis along the polarisation, as counted from the fluorite structure. This quantity wasn't checked against measurements in HfO2 or ZrO2."], "members": [{"member": "-2%", "r²SCAN+rVV10": -1.96, "r²SCAN": -1.55, "PBEsol": -1.86, "LDA": -2.25}, {"member": "0%", "r²SCAN+rVV10": -3.72, "r²SCAN": -3.42, "PBEsol": -3.67, "LDA": -3.9}, {"member": "2%", "r²SCAN+rVV10": -6.16, "r²SCAN": -6.6, "PBEsol": -6.19, "LDA": -6.01}], "agreement": {"margin": 0.05, "all methods": {"on_each_member's_sign": {"agree": 3, "disagree": 0}, "on_each_pair's_order": {"agree": 3, "disagree": 0}}, "r²SCAN against r²SCAN+rVV10": {"on_each_member's_sign": {"agree": 3, "disagree": 0}, "on_each_pair's_order": {"agree": 3, "disagree": 0}, "mean_difference": 0.09, "mean_absolute_difference_as_percent_of_the_mean_size": 9.7, "mean_absolute_difference_in_changes_between_members_as_percent_of_their_mean_size": 20.2}, "PBEsol against r²SCAN+rVV10": {"on_each_member's_sign": {"agree": 3, "disagree": 0}, "on_each_pair's_order": {"agree": 3, "disagree": 0}, "mean_difference": 0.04, "mean_absolute_difference_as_percent_of_the_mean_size": 1.5, "mean_absolute_difference_in_changes_between_members_as_percent_of_their_mean_size": 3.1}, "LDA against r²SCAN+rVV10": {"on_each_member's_sign": {"agree": 3, "disagree": 0}, "on_each_pair's_order": {"agree": 3, "disagree": 0}, "mean_difference": -0.107, "mean_absolute_difference_as_percent_of_the_mean_size": 5.2, "mean_absolute_difference_in_changes_between_members_as_percent_of_their_mean_size": 10.5}}}, {"quantity": "the monoclinic phase's static permittivity normal to the film, with its long axis (when stress-free) along the film's normal and its twofold axis in the film's plane", "methods_and_checks": ["DFT, for one domain at 0 K, from structures that the learned potential PET-MAD proposed. Each functional has its own relaxations. Against measurements, the static permittivity of stress-free cells in r²SCAN+rVV10 had errors of −31 to +145% (8 values) in HfO2 and its alloys and −11 to +27% (6 values) in ZrO2 and its alloys."], "members": [{"member": "-2%", "r²SCAN+rVV10": 14.8, "r²SCAN": 15.1, "PBEsol": 15.4, "LDA": 14.7}, {"member": "0%", "r²SCAN+rVV10": 15.2, "r²SCAN": 15.6, "PBEsol": 15.9, "LDA": 15.0}], "agreement": {"margin": 0.2, "all methods": {"on_each_member's_sign": {"agree": 2, "disagree": 0}, "on_each_pair's_order": {"agree": 1, "disagree": 0}}, "r²SCAN against r²SCAN+rVV10": {"on_each_member's_sign": {"agree": 2, "disagree": 0}, "on_each_pair's_order": {"agree": 1, "disagree": 0}, "mean_difference": 0.35, "mean_absolute_difference_as_percent_of_the_mean_size": 2.3, "mean_absolute_difference_in_changes_between_members_as_percent_of_their_mean_size": 25.0}, "PBEsol against r²SCAN+rVV10": {"on_each_member's_sign": {"agree": 2, "disagree": 0}, "on_each_pair's_order": {"agree": 1, "disagree": 0}, "mean_difference": 0.65, "mean_absolute_difference_as_percent_of_the_mean_size": 4.3, "mean_absolute_difference_in_changes_between_members_as_percent_of_their_mean_size": 25.0}, "LDA against r²SCAN+rVV10": {"on_each_member's_sign": {"agree": 2, "disagree": 0}, "on_each_pair's_order": {"agree": 1, "disagree": 0}, "mean_difference": -0.15, "mean_absolute_difference_as_percent_of_the_mean_size": 1.0, "mean_absolute_difference_in_changes_between_members_as_percent_of_their_mean_size": 25.0}}}]}